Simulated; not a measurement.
{"formula": "MgFe3B4", "space_group": "Cmcm", "property": "plasma frequency and Fermi velocity", "method": {"name": "r²SCAN", "program": "The DFT code and BoltzTraP2 26.3.1", "known_error": "In our tests on 28 metals, its plasma frequencies missed the measured ones by 13% in the median and were mostly too high, most of all in the magnets Fe and FeSn, at 1.7 and 2.6 times the measured."}, "notes": ["BoltzTraP2 interpolated the bands from 690 irreducible k-points. The sums over the Fermi surface are at 300 K, without spin–orbit coupling. The plasma frequency is Drude's, unscreened. All electrons are taken to have one mean free path λ, which isn't calculated. Correlations that make electrons heavier are left out.", "These are the figures of the magnetic order that is given, and can change much with that order.", "The remaining notes are on the crystal's structure and ground state.", "r²SCAN puts the magnetic metals Cr, Fe and Co too low in energy beside many of their compounds, so one that has been made can seem unstable, most of all where that element is among its competing phases.", "r²SCAN can give a metal moments that are too large, or that the real one lacks, and can choose the wrong order."], "caution": "The crystal's structure or ground state is in some doubt; see the notes after the results.", "values": {"plasma_frequency_eV": 2.17, "rms_fermi_velocity_1e5_m_per_s": 2.44, "resistivity_times_mean_free_path_1e-16_ohm_m2": 28.1, "lowest_plasma_frequency_eV": 1.64, "highest_plasma_frequency_eV": 2.62, "resistivity_times_mean_free_path_along_best_axis_1e-16_ohm_m2": 19.8, "resistivity_times_mean_free_path_along_worst_axis_1e-16_ohm_m2": 41.4, "spin_polarisation_of_current_percent": -26}, "structure": {"cell": {"a": 2.832, "b": 10.991, "c": 9.019}, "sites": [["Mg", "4a", 0, 0, 0], ["Fe", "4c", 0, 0.4918, 0.25], ["Fe", "8f", 0, 0.2927, 0.6083], ["B", "4c", 0, 0.1309, 0.25], ["B", "4c", 0, 0.8567, 0.25], ["B", "8f", 0, 0.3404, 0.1148]], "relaxed_in": "r²SCAN", "starting_structure": "a guess, made by putting other elements into another crystal's structure, and relaxing or resizing it with learned potentials"}, "ground_state": {"method": "r²SCAN", "program": "dft", "energy_above_hull_meV_per_atom": 155, "magnetic_order": "ferrimagnetic", "kind_of_order_is_decided_in_this_method": false}, "notes_on_the_results": {"notes": ["The plasma frequency is 2.62 eV along a, 2.13 along b and 1.64 along c, with a root mean square of 2.17.", "The resistivity times λ is 19.8 × 10⁻¹⁶ Ω m² along a, 30.9 along b and 41.4 along c, with a harmonic mean of 28.1.", "The mean plasma frequency is 1.32 eV for the majority spin and 1.72 eV for the minority spin, which add in squares. In these sums the two spins have 0.10 and 0.17 states per eV and atom, with root-mean-square velocities of 2.46 and 2.43 × 10⁵ m/s. With one relaxation time, the current's spin polarisation is 26%, in favour of the minority spin.", "The remaining notes are on the crystal's structure and ground state.", "The magnetic order is undecided, since the lowest states are too close to rank with confidence.", "In its magnetic order, a distortion shifts atoms by up to 0.04 Å, which is averaged out in the structure that is given."]}, "run_times": {"this_property": ["r²SCAN single point with band energies, 6 runs (16 atoms, 648 k-points, spin-polarised): from 74 s (bands at 124 k-points) to 2.0 min (bands at 320 k-points) on 16 vCPUs (Intel Xeon), summing to 9.7 min.", "BoltzTraP2, band interpolation and Boltzmann transport, 3 runs (16 atoms, 11 bands): from 5 s (124 irreducible k-points) to 6 s (690 irreducible k-points) on 4 vCPUs (AMD EPYC), summing to 16 s.", "Together these used 2.6 vCPU-hours."]}}